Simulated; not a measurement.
{"formula": "Rb3VCl6", "space_group": "C2/c", "property": "magnetic ground state among collinear orders", "method": {"name": "r²SCAN+U+rVV10 (U = 1 eV on V)", "program": "dft", "known_error": "On oxides and halides with a U in our tests, it told rightly whether a magnet has a net moment or is an antiferromagnet in 158 of 184, missed measured ordered moments by 0.3 μB on average, and gave an order to 10 of 11 that really have none. Its competing phases and elements may have used any of our builds. Put on one zero, their energies agreed within 0.13 meV per atom in nine of ten, but about one magnetic run in fifty ended in another state."}, "notes": ["The moments are spins alone, and a site's is that within a sphere whose radius is about 0.4 of its atom's shortest bond.", "A label such as V1 counts that element's sites, in the structure's order.", "This is the lowest state found from 11 collinear starts.", "In our tests on five chlorides and bromides, the gap in r²SCAN with a U was up to 1.5 eV too narrow."], "caution": "Some of these results are doubtful; see the notes after them.", "structure": {"cell": {"a": 25.002, "b": 7.593, "c": 12.135, "beta": 99.89}, "sites": [["Rb", "8f", 0.0515, 0.2487, 0.9339], ["Rb", "8f", 0.1539, 0.3165, 0.6458], ["Rb", "8f", 0.1617, 0.1885, 0.2991], ["V", "4c", 0.25, 0.25, 0], ["V", "4e", 0, 0.2189, 0.25], ["Cl", "8f", 0.0552, 0.0118, 0.689], ["Cl", "8f", 0.0551, 0.4443, 0.1847], ["Cl", "8f", 0.0563, 0.2244, 0.4285], ["Cl", "8f", 0.1758, 0.4404, 0.9226], ["Cl", "8f", 0.1825, 0.0441, 0.035], ["Cl", "8f", 0.2499, 0.1176, 0.82]], "relaxed_in": "r²SCAN+U+rVV10 (U = 1 eV on V)", "starting_structure": "a calculated one from the Materials Cloud three-dimensional crystals database, as copied in the data set Massive Atomic Diversity"}, "values": {"magnetic_order": "ferromagnetic", "kind_of_order_is_decided_in_this_method": false, "net_moment_μB_per_formula_unit": 2.0, "magnetisation_T": 0.082, "site_moments_μB": {"V1": 1.76, "V2": 1.75}}, "ground_state": {"method": "r²SCAN+U+rVV10", "program": "dft", "energy_above_hull_meV_per_atom": 0}, "notes_on_the_results": {"notes": ["The lowest orders that were compared lie within 1 meV per magnetic atom of each other, so in this method the crystal would order only below about 10 K, if at all, unless other pairs of spins couple more strongly.", "The magnetic order is undecided, since the lowest states are too close to rank with confidence. One of them has a net moment of 1.0 μB per formula unit, and the values are for another.", "The electrons with a U may settle in several states, and this is the lowest that a search found in this cell. The orbitals with a U have less symmetry than the starting structure, and the atoms were free to follow."]}}